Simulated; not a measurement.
{"film": "amorphous In–Ga–Zn oxide (In:Ga:Zn = 1:3:6)", "defect": "an oxygen vacancy", "method": "Plane-wave PAW DFT in VASP 6.6.1, with the potentials In_d, Ga_d_GW, Zn, O and H, at 450 eV, in a periodic amorphous cell of about 72 metal atoms, made self-consistent at the one k-point (¼, ¼, ¼). Each run begins with a rough one in PBEsol, which in a charged cell gives a BRMIX warning, as it starts from neutral atoms. Every run is a single point at a structure that r²SCAN relaxed in our DFT code, in a cell that a learned potential had quenched. A defect's structure is a minimum from a search about one site. It needn't be the lowest there, nor its charge the stable one. The cell has one defect for about 100 O, and a uniform background cancels any charge. Its O are matched to the perfect film's by the least movement, which also names any vacant site, and a distance from the defect is from the nearest of that site and its H. r²SCAN and LAK are meta-GGAs, and HSE06 is a screened hybrid. A shift is a core electron's binding energy, as XPS sees it, less its element's mean in the perfect cell. An initial-state shift has no hole, and is that of the depth of r²SCAN's 1s level, for the metals too. A shift with the hole comes from the cost in total energy of taking an electron from one atom's O 1s, In 3d, Ga 2p or Zn 2p shell and out of the cell, while the valence electrons relax, without spin, and the atoms and the other core electrons are held. That cost less the 1s level's depth is set against its mean over eight O, or two atoms of that metal, drawn at random from the perfect cell, and the difference is added to the initial-state shift. A defect's cell is aligned with the perfect one on the levels of the half of the atoms that lie furthest from the defect. The atoms described are any hydroxyl's O, the nearest metal to any H on metal and, where electrons are trapped, the nearby metal or pair of metals whose spheres gain most s electrons in r²SCAN. Beside an H, those must also match the metals that hold the electrons in our DFT code. If that leaves no O or no metal, the most changed one is added, which is that within 4 Å whose 1s level the defect moves most, up or down. In, Ga and Zn count as bonded to O within 2.65, 2.35 and 2.5 Å, and to H within 2.45, 2.2 and 2.25, and H to O within 1.3.", "film's_making": "The film is modelled by 8 cubic, periodic and stoichiometric cells of 154 atoms, with no surface and no hydrogen of their own. A learned potential cooled each from a melt, at 10 K/ps from 1,900 to 700 K, at no pressure. r²SCAN relaxed the cells to zero pressure, though a cube keeps a shear stress of about 1 GPa, and aged them: it put a vacancy (neutral, and +2) or a proton at each O, or a hydride beside each metal atom, relaxed, undid that and relaxed again, and kept any form that was over 0.04 eV lower with no O–O or metal–metal bond. A wider search can still find lower ones. A sputtered or ALD film isn't made so, and its structure may differ.", "known_errors": "An initial-state shift can have the wrong sign beside a defect: in our first 450 or so defects, r²SCAN's hole added 0.4 to 1.0 eV at a hydroxyl, and took 0.3 to 1.0 eV from a metal with trapped electrons, 0.2 ± 0.1 from a hydride's metal and 0.1 ± 0.2 from an O beside a vacancy. Beside a charged defect that was alone, with no free carriers, the shifts would be roughly 0.2 eV higher for each positive charge and lower for each negative one, which can be 100% of them, and that isn't added. The few drawn atoms leave the zero of the shifts with a hole unsure by about 0.04 eV, or 8% of a shift of 0.5 eV. In five defects' cells, a cutoff of 600 eV or four k-points moved r²SCAN's shifts by at most 0.01 eV, or 2% of their mean size. Between gases, such shifts were within about 5% of those of PySCF with all electrons, though each metal had only two or three gases. No larger cell was tried, and no second code has repeated a film.", "lab_check": "Against hydroxyls' measured O 1s shifts in eight crystalline hydroxides and oxyhydroxides, r²SCAN's were 14% (0.16 eV) off on average, mostly too small, which passes our bar of 25%. LAK's and HSE06's were 12% off. In amorphous InGaZnO₄, ZnGa₂O₄ and ZnAl₂O₄, seven separations of O 1s from a metal's line, less the same in that metal's own oxide, were 92% (0.23 eV) off in r²SCAN, which misses that bar, though the sources themselves scatter by 0.1 to 0.3 eV. The shifts of metal–metal bonds in GaSe and InSe had the right sign and were 33% too small, but are too few for a test. No shift at a vacancy or a hydride was checked.", "series": "XPS shifts: oxygen vacancies in amorphous In–Ga–Zn oxide (In:Ga:Zn = 1:3:6)", "cell": {"name": "cell 4, site 108, from a later search", "atoms_with_no_defect": "In7 Ga21 Zn42 O84", "side_Å": 12.47, "film's_density_g/cm³": 5.44}, "charge": "+2", "metals_about_the_vacant_site_in_the_perfect_film": "InZn2", "atoms_within_4_Å_of_the_defect_or_described_below,_by_their_numbers_in_this_cell,_xyz_in_Å": "the vacant site: 0.00 0.00 0.00; O 122: -1.48 0.63 0.85; In 0: -1.06 1.63 -0.86; Zn 29: 1.72 1.20 1.00; O 103: 2.66 0.16 -0.26; O 104: 0.58 2.63 0.35; O 107: -1.95 -0.23 -2.15; Zn 57: 2.20 -1.16 -1.64; O 102: 0.54 -1.84 -2.61; Ga 20: -1.29 -1.98 -2.29; Zn 32: -3.25 -0.03 1.02; Zn 65: -1.74 1.41 2.67; O 126: -0.82 1.96 -2.94; O 83: 2.22 1.03 2.77; O 73: -2.34 -2.92 -1.10; O 71: 2.62 -2.82 -0.76", "about_this_form": ["The perfect film here is a lower form of the cell, to which the search for this defect led, though the drawn atoms are the first form's."], "atoms": [{"line": "O 1s of atom 103", "is": "the most changed O within 4 Å", "neighbours_(and_how_many_O_each_metal_has)": "Zn at 1.90 Å (3 O), Zn at 1.96 Å (4 O), Zn at 1.97 Å (4 O), Zn at 2.00 Å (4 O)", "from_the_defect_Å": 2.68, "in_the_perfect_film": "Zn at 1.90 Å (5 O), Zn at 1.91 Å (4 O), Zn at 1.97 Å (4 O), Zn at 2.02 Å (4 O)", "moved_from_there_Å": 0.13, "initial-state_shift_in_r²SCAN_eV": 0.56, "of_which_the_change_from_the_perfect_film_eV": 0.92, "shift_with_the_hole_eV": {"r²SCAN": 0.48, "LAK": 0.46, "HSE06": 0.48}}, {"line": "Zn 2p of atom 29", "is": "the most changed metal within 4 Å", "neighbours": "O at 1.85, 1.90 and 1.93 Å; nearest metal Ga at 3.18 Å", "from_the_defect_Å": 2.32, "in_the_perfect_film": "O at 1.88, 1.97, 1.99 and 2.02 Å; nearest metal Zn at 2.75 Å", "moved_from_there_Å": 0.35, "initial-state_shift_in_r²SCAN_eV": 0.71, "of_which_the_change_from_the_perfect_film_eV": 1.14, "shift_with_the_hole_eV": {"r²SCAN": 0.72, "LAK": 0.67, "HSE06": 0.8}}], "other_atoms_within_4_Å": {"columns": "the atom (and its neighbours), its distance from the defect in Å, its initial-state shift in r²SCAN, and the change in that from the perfect film, in eV", "rows": ["O 122 (InZn2, was InZn3) 1.82 -0.10 0.27", "In 0 (5 O, was 6 O) 2.12 0.94 0.73", "O 104 (InGaZn2) 2.71 0.90 0.73", "O 107 (InGa2Zn) 2.91 0.87 0.25", "Zn 57 (4 O) 2.98 0.41 0.49", "O 102 (In2GaZn) 3.23 0.85 0.20", "Ga 20 (4 O) 3.29 0.51 0.17", "Zn 32 (4 O) 3.41 -0.04 0.17", "Zn 65 (4 O, was 5 O) 3.48 -0.33 0.26", "O 126 (InGaZn) 3.63 0.58 0.49", "O 83 (GaZn2) 3.70 -0.08 0.28", "O 73 (GaZn3) 3.90 0.60 0.07", "O 71 (InZn2, was InZn3) 3.92 -0.63 -0.25"]}, "initial-state_shifts_in_r²SCAN_of_the_cell's_83_O": {"mean_change_from_the_perfect_film_of_the_9_within_4_Å_eV": 0.33, "greatest_eV": {"here": 0.97, "at_the_same_sites_in_the_perfect_film": 0.95}, "number_over_+0.8_eV": {"here": 4, "at_the_same_sites_in_the_perfect_film": 1}}, "rough_addition_to_the_shifts_beside_the_defect_if_it_were_alone,_with_no_background_or_free_carriers,_as_a_point_charge_in_the_film's_calculated_static_permittivity_eV": 0.46, "mean_seconds_for_one_hole_on_16_vCPUs,_with_the_last_two_starting_from_r²SCAN's_orbitals": {"the start in PBEsol": 226, "r²SCAN": 326, "LAK": 366, "HSE06": 2626}, "run_times": ["r²SCAN ground state, with core levels and field gradients, in VASP, 2 runs (153 to 154 atoms): 661 to 873 s each on 16 vCPUs (AMD EPYC).", "single points with a core hole in r²SCAN, then LAK, then HSE06, in VASP, 2 runs (153 atoms): 3,446 to 3,645 s each on 16 vCPUs (AMD EPYC, Intel Xeon).", "LAK ground state, with core levels and field gradients, in VASP (153 atoms): 559 s on 16 vCPUs (Intel Xeon).", "HSE06 ground state, with core levels and field gradients, in VASP (153 atoms): 3,127 s on 16 vCPUs (AMD EPYC)."]}